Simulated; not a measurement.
{"formula": "Bi3InMo2O12", "space_group": "C2/c", "property": "point defect", "of": {"defect": "Bi on In's site"}, "method": {"name": "HSE06 supercell at one k-point, with the atoms held where r²SCAN left them after a search in PBEsol, and corrected for its size", "program": "VASP 6.6.1, with our DFT code for the band gap and the permittivities, and pydefect 0.10.1 for the correction"}, "notes": ["Charges from +2 to 0 were calculated, in a supercell of 72 atoms whose images lie 10.6 Å apart. There, at one mean-value k-point, away from Γ, VASP relaxed eleven defect structures with PBEsol, and then, with r²SCAN, the best at each charge that the defect held. A relaxation stops, often at its first step in the second functional, once it is predicted to gain under 4 meV more in the first or 8 meV in the second, and that gain is counted. One that runs out of steps may have up to 50 meV left. The size correction (after Kumagai and Oba) uses a static permittivity of 21 to 27 by axis.", "Only the nearest neighbours are listed, so longer bonds may be left out.", "In such a compound of Bi and Mo, HSE06's gap may be too wide as well as too narrow, and the levels' depths err with it.", "The remaining notes are on the crystal's structure and ground state.", "With spin–orbit coupling a gap in r²SCAN is usually too narrow, so it needn't be nearer the real one than the gap without."], "caution": "Some of these results are doubtful; see the notes after them.", "structure": {"cell": {"a": 17.058, "b": 11.62, "c": 5.37, "beta": 104.87}, "sites": [["Bi", "4e", 0, 0.1601, 0.25], ["Bi", "8f", 0.1563, 0.3822, 0.4352], ["In", "4e", 0, 0.5937, 0.25], ["Mo", "8f", 0.1683, 0.1276, 0.9274], ["O", "8f", 0.0516, 0.2921, 0.5255], ["O", "8f", 0.0854, 0.477, 0.0869], ["O", "8f", 0.0957, 0.0428, 0.7197], ["O", "8f", 0.1159, 0.2146, 0.118], ["O", "8f", 0.2163, 0.2126, 0.7381], ["O", "8f", 0.2466, 0.045, 0.1326]], "relaxed_in": "r²SCAN", "starting_structure": "a guess, made by putting other elements into another crystal's structure, and relaxing or resizing it with learned potentials"}, "values": {"host_band_gap_eV": 3.96, "stable_charges": [2, 0], "further_charges_may_be_stable": true, "transition_levels": [{"charges": "+2/0", "above_valence_band_eV": 1.3, "below_conduction_band_eV": 2.66}]}, "ground_state": {"method": "r²SCAN", "program": "our DFT code", "energy_above_hull_meV_per_atom": 0, "magnetic_order": "none"}, "notes_on_the_results": {"notes": ["VASP then ran HSE06 on three of the defect's structures and on the perfect cell, with the atoms held. Those are the states that were stable in r²SCAN or might become so, and the hybrid hasn't tested any other charge. The valence-band top is the perfect cell's highest level, moved by r²SCAN's step from its k-point to the true top, and the gap of 4.0 eV is HSE06's by our DFT code. These values leave out spin–orbit coupling, which narrows the ground state's gap by 0.15 eV.", "As the Fermi level rises through the gap, the defect's charge goes from +2 to 0. (+2/0) lies 1.30 eV above the valence-band top and 2.66 eV below the conduction-band bottom. It takes more than one electron at once (negative U), and there the charge +1 lies 0.11 eV higher. No negative state was found to be stable in the gap.", "Counting from the valence-band top, the study from r²SCAN's energies, in the same gap, has (+2/0) at 1.38 eV.", "At a charge of +2, it has 6 O at 2.12 to 2.23 Å, where In had 6 O at 2.13 to 2.32 Å. At a charge of 0, it has 6 O at 2.28 to 2.50 Å, where In had 6 O at 2.13 to 2.32 Å.", "No run was made at a negative charge, since the search stops where PBEsol shows no level of the defect's own for more electrons, so such a state isn't ruled out.", "The remaining notes are on the crystal's structure and ground state.", "The ground state's band edges weren't searched for again with spin–orbit coupling, so its gap with that may be too wide.", "Without spin–orbit coupling, a wide gap in r²SCAN of an oxide of Bi is typically within about 10% of the measured edge of absorption."], "on_the_method": {"known_error": "This sort of defect wasn't checked systematically, but donors' levels deeper than 0.1 eV were 0.3 eV from measured ones on average, and anion vacancies' 0.5 eV."}}, "run_times": {"this_property": ["Our DFT code, r²SCAN single point (36 atoms, 24 k-points): 15 s on 4 vCPUs (AMD EPYC).", "Our DFT code, r²SCAN single point (36 atoms, 105 k-points): 13 s on 16 vCPUs (AMD EPYC).", "Our DFT code, HSE06 single point with band energies (36 atoms, 12 k-points, bands at 4 k-points): 4.5 min on 16 vCPUs (Intel Xeon).", "Our DFT code, r²SCAN single point with band energies (36 atoms, 45 k-points, bands at 4 k-points): 21 s on 16 vCPUs (Intel Xeon).", "Our DFT code, r²SCAN DFPT Γ-point phonons, permittivity and Born charges with their ground state (36 atoms, 24 k-points, further k-points of its own for the field's response): 4.0 min on 16 vCPUs (Intel Xeon).", "pydefect, finite-size charge corrections, 10 runs: 2 s each on 4 vCPUs (Intel Xeon), summing to 20 s.", "Its runs, timed or not, include those on the perfect crystal, and the semilocal search for the defect's structures."]}}